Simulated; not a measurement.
{"formula": "Sr3Ti2TaO9", "space_group": "P-3m1", "property": "electric field gradients and quadrupole couplings", "method": {"name": "r²SCAN+U (U = 1.4 eV on Ti)", "program": "dft", "known_error": "In our tests on 74 crystals, none a known magnet or with a U, 83 quadrupole couplings lay typically 10% from the measured ones, but small ones can be far off, and in four salts with nearly degenerate d orbitals Fe's Mössbauer splittings were mostly 1.6 to 3 times too large."}, "notes": ["Spin–orbit coupling is left out, which can move the gradients at and beside Ta. In our tests it moved some heavy elements' by next to nothing, and Bi's in Bi₂Se₃ by over half.", "The gradients are those of the magnetic state, whose order, uneven filling of the orbitals or slight distortion can give a site a gradient or an asymmetry that the structure's symmetry forbids.", "The remaining notes are on the crystal's structure and ground state.", "r²SCAN+U can choose the wrong magnetic order, or give one to a crystal that really has none."], "caution": "Some of these results are doubtful; see the notes after them.", "structure": {"cell": {"a": 5.597, "c": 6.863}, "sites": [["Sr", "1a", 0, 0, 0], ["Sr", "2d", "1/3", "2/3", 0.3278], ["Ti", "2d", "1/3", "2/3", 0.8419], ["Ta", "1b", 0, 0, 0.5], ["O", "3e", 0.5, 0, 0], ["O", "6i", 0.1667, 0.8333, 0.6669]], "relaxed_in": "r²SCAN+U (U = 1.4 eV on Ti)", "starting_structure": "a guess, made by putting other elements into another crystal's structure, and relaxing or resizing it with learned potentials"}, "values": {"sites": null}, "ground_state": {"method": "r²SCAN+U", "program": "dft", "energy_above_hull_meV_per_atom": 0, "magnetic_order": "antiferromagnetic"}, "notes_on_the_results": {"notes": ["The gradients are for atoms at rest. Vzz is the tensor's principal value of largest size, in 10²¹ V/m², and η its asymmetry. C_Q is the size of eQVzz/h, for ⁴⁹Ti, which has spin 7/2 and Q = +247 mb (Stone, IAEA, INDC(NDS)-0833, 2021). A site's number counts its element's sites in the structure's order. None is given as a value, since a gradient at Ti didn't settle.", "The gradient at Ti didn't settle, since its Vzz of about +0.13 changes by 0.11 on a coarser mesh of k-points.", "Vzz at other sites: Sr1 +0.69, Sr2 −0.27, Ta −0.73, O1 +0.75, O2 +0.73.", "At another element's site that isn't called unsure, a coarser mesh of k-points may change the gradient by up to a quarter, or by 0.04 × 10²¹ V/m² where it is small.", "The remaining notes are on the crystal's structure and ground state.", "The Ti ions lie on a symmetry axis and, by a rough count from the net moment, may have their d level partly filled, and no run started from a Jahn–Teller distortion that alternates from ion to ion. So r²SCAN+U could have missed a gap that needs such a distortion, or an order of the orbitals or charges.", "The electrons with a U may settle in several states, and this is the lowest that a search found in this cell.", "The ground state's Fermi level lies about 0.4 eV above a gap of about 2.9 eV, with 2 electrons between them for every 30 atoms.", "The crystal comes out as a metal with its U, which suits insulators: a U favours moments, and an order of charges or orbitals that would open a gap can be missed."]}, "run_times": {"this_property": ["r²SCAN+U single point with electric field gradients, 2 runs (30 atoms, spin-polarised): 23 s (144 k-points) and 24 s (243 k-points) on 16 vCPUs (AMD EPYC)."]}}